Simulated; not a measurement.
{"formula": "C4H6O2S4", "space_group": "P-1", "property": "effective masses", "method": {"name": "r²SCAN+rVV10 without spin–orbit coupling or phonons, as the bare bands' conductivity masses, averaged over each edge's carriers at 300 K", "program": "The DFT code and BoltzTraP2 26.3.1", "known_error": "We have no test on crystals of molecules or on bands as narrow as its electrons', whose masses depend strongly on the functional, and whose real carriers often hop as small polarons."}, "notes": ["A carrier's mass is the harmonic mean over directions.", "The distance to the next band is the least at one k-point, among the states within 0.1 eV of the edge.", "Coordinates of k are in the reciprocal axes of the conventional cell.", "The remaining notes are on the crystal's structure and ground state.", "In a crystal of molecules, the gap in r²SCAN+rVV10 was typically 35 to 45% narrower than by G₀W₀ in our tests."], "values": {"electron_mass_mₑ": 4.3, "electron_masses_by_direction_mₑ": {"at 23° from the normal to the bc plane": 2.9, "at 13° from [1−1−1]": 4.6, "at 8° from [01−1]": 7.9}, "electron_density_of_states_mass_mₑ": 4.4, "effective_density_of_conduction_states_at_300_K_per_cm3": 2.3e+20, "conduction_bottom_at": "zone-boundary point k = (0.5, 0, −0.5)", "distance_to_the_next_conduction_band_eV": 0.03, "hole_mass_mₑ": 2.9, "hole_masses_by_direction_mₑ": {"at 17° from [101]": 2.0, "at 22° from [11−1]": 2.3, "at 19° from [1−1−1]": 8.8}, "hole_density_of_states_mass_mₑ": 4.0, "effective_density_of_valence_states_at_300_K_per_cm3": 2e+20, "valence_top_at": "near k = (0.43, 0.15, 0.06)", "distance_to_the_next_valence_band_eV": 0.09}, "structure": {"cell": {"a": 5.252, "b": 8.639, "c": 9.753, "alpha": 110.97, "beta": 92.48, "gamma": 100.9}, "sites": [["C", "2i", 0.0253, 0.1742, 0.2562], ["C", "2i", 0.2258, 0.5911, 0.7654], ["C", "2i", 0.3559, 0.7237, 0.4321], ["C", "2i", 0.4402, 0.2621, 0.8114], ["H", "2i", 0.0645, 0.5346, 0.8112], ["H", "2i", 0.1956, 0.5389, 0.6449], ["H", "2i", 0.1826, 0.7578, 0.3961], ["H", "2i", 0.338, 0.5867, 0.3858], ["H", "2i", 0.4089, 0.5705, 0.8047], ["H", "2i", 0.3872, 0.7701, 0.5524], ["O", "2i", 0.186, 0.2952, 0.3397], ["O", "2i", 0.3607, 0.6362, 0.1238], ["S", "2i", 0.0958, 0.9684, 0.2219], ["S", "2i", 0.2042, 0.2043, 0.9235], ["S", "2i", 0.2648, 0.8188, 0.8344], ["S", "2i", 0.357, 0.1697, 0.6191]], "relaxed_in": "r²SCAN+rVV10", "starting_structure": "a measured one from the Crystallography Open Database"}, "ground_state": {"method": "r²SCAN+rVV10", "program": "dft", "energy_above_hull_meV_per_atom": 158, "magnetic_order": "none"}, "run_times": {"this_property": ["r²SCAN+rVV10 single point with band energies, 6 runs (32 atoms, 30 k-points): from 8 s (bands at 42 k-points) to 23 s (bands at 320 k-points) on 16 vCPUs, summing to 79 s.", "BoltzTraP2, band interpolation and Boltzmann transport (32 atoms, 8 bands, 373 irreducible k-points): 7 s on 4 vCPUs (AMD EPYC).", "Together these used 22 vCPU-minutes."]}}